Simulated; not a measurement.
{"formula": "CsPdCl3", "space_group": "Ibam", "property": "orbital make-up of the electronic states", "method": {"name": "r²SCAN+rVV10, with Löwdin's projections of the states", "program": "our DFT code", "known_error": "In our tests on 61 crystals, our DFT code and VASP agreed within 0.05 eV on a centre and 1 point on a share nine times in ten, but another choice of orbitals often changes a share by 10 to 60% of itself, and typically moves a centre by 0.1 eV, or by 0.3 for an early metal's d and 0.7 for a metal's p."}, "notes": ["Our DFT code projects the states on free atoms' orbitals, made orthogonal by Löwdin's method, and our own script averages over energy, so counts and shares are approximate.", "A shell's centre is the mean energy of the middle 80% of its filled states, over all its element's atoms, and its marks are the means around their 10% and 90% points. Its count includes its share of the bonds, so a formally empty shell has one too.", "Energies are from the valence-band top, and states are counted down to −12 eV, or −17 for Cs 5p and Cl 3p. A shell may have gaps between its marks, so its centre is a mean and needn't be a level. Weight in a distant band can pull a mark far out, and the centre too.", "The shares of the highest filled and the lowest empty state are means over any states that are degenerate with them. Those within 0.3 eV can differ, since a flatter band nearby can outweigh that state.", "The rest of the states lies in shells that aren't named, such as most elements' outer s, or in no orbital, as between the atoms. Most metals' empty p shells aren't projected on, so their neighbours' counts and shares take in part of that weight.", "The empty d shell of Cs isn't projected on, so the other atoms' shares take in part of that weight.", "These states are calculated without spin–orbit coupling, which would split Cs 5p.", "The remaining notes are on the crystal's structure and ground state.", "In our tests on compounds of Rh, Ir, Pd, Pt or Au with oxygen or a halogen, the gap in r²SCAN+rVV10 was typically 30 to 50% narrower than HSE06's, which may itself be too wide."], "structure": {"cell": {"a": 10.597, "b": 13.689, "c": 8.204}, "sites": [["Cs", "8g", 0, 0.1767, 0.25], ["Pd", "8j", 0.1462, 0.4487, 0], ["Cl", "8j", 0.062, 0.6064, 0], ["Cl", "8j", 0.1522, 0.0065, 0], ["Cl", "8j", 0.2215, 0.292, 0]], "relaxed_in": "r²SCAN+rVV10", "starting_structure": "a calculated one from the Materials Project"}, "values": {"filled_shells": {"Cs 5p": {"electrons_per_atom": 6.0, "centre_eV": -6.96, "lower_mark_eV": -7.3, "upper_mark_eV": -6.4}, "Pd 4d": {"electrons_per_atom": 8.8, "centre_eV": -1.56, "lower_mark_eV": -4.5, "upper_mark_eV": -0.2}, "Cl 3p": {"electrons_per_atom": 5.5, "centre_eV": -2.56, "lower_mark_eV": -4.7, "upper_mark_eV": -0.6}}, "shares_within_0.3_eV_of_the_valence_band_top_percent": {"Pd 4d": 63, "Cl 3p": 34, "the rest": 3}, "shares_within_0.3_eV_of_the_conduction_band_bottom_percent": {"Pd 4d": 47, "Cl 3p": 46, "the rest": 7}, "shares_of_the_highest_filled_state_percent": {"Pd 4d": 57, "Cl 3p": 42, "the rest": 1}, "shares_of_the_lowest_empty_state_percent": {"Cl 3p": 47, "Pd 4d": 46, "the rest": 8}}, "ground_state": {"method": "r²SCAN+rVV10", "program": "our DFT code", "energy_above_hull_meV_per_atom": 48, "magnetic_order": "none"}, "notes_on_the_results": {"notes": ["The highest energy at which Cs 5p holds most of the states is −6.58 eV, and the next band begins 1.40 eV above that.", "The remaining notes are on the crystal's structure and ground state.", "The crystal lies 48 meV per atom above another structure of this formula, one from the Materials Project in space group Pm-3m."]}, "run_times": {"this_property": ["Our DFT code, r²SCAN+rVV10 single point with density of states (20 atoms, 4×4×4 k-mesh, 9×9×9 k-mesh for the density of states): 62 s on 16 vCPUs (AMD EPYC)."]}}